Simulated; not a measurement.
{"material": "Im-3m Ta(110) on Pnma Ni₂Si(101)", "family": "joints between two conductors", "design": {"substrate": "Ni2Si", "film": "Ta", "fit": 1}, "method": "One abrupt interface between two stoichiometric slabs in vacuum, at 0 K, with the film strained to the substrate. Indices are on the axes of each space group's standard setting. Each crystal was relaxed beforehand in r²SCAN+rVV10 in VASP. The learned potential PET-MAD ranked its faces and endings, and with D3 chose the arrangement, and but for magnetic metals and some other magnets set the film's thinning and inner displacements and each slab's far face, which DFT holds as they are. r²SCAN+rVV10 in our DFT code (PAW, 480 eV, dipole correction) relaxed up to 6 Å on each side of the interface, and the same atoms of each slab alone, for up to three pairs of endings. The values are those of the pair with the highest work of separation less the cost of its two cuts, which is the potential's less what the bare slabs gain in DFT.", "check_against_measurements": {"summary": "The works were compared with published values for 30 pairs. The 6 pairs of solid elements, whose values rest on estimated surface energies, were 0.27 J/m² off (root mean square), but the 24 of a metal on a carbide, nitride or boride, mostly measured as liquid drops and then raised by 28% (the median by which the solid metals' calculated surface energies exceed their liquids' measured surface tensions), were 1.3 J/m² too high on average, and their differences hardly beat predicting none (1.15 against 1.26 J/m²). The work functions of 41 faces, nearly all of elements, were 0.31 eV off, and 0.11 eV too low on average. Works between other compounds, and the distance, are unchecked. About a fifth of the library was added after this comparison: most of its magnets, ordered alloys and semimetals, every crystal of over 24 atoms, and those with Pr, Nd or a noble gas.", "properties": {"work of separation": {"bar": "missed, with an error in a change of 1.18 J/m², against a bar of 0.45 and 1.44 for predicting no change", "least_change_taken_as_resolved": "1.45 J/m²"}, "contact potential": {"bar": "missed, with an error in a change of 0.41 eV, against a bar of 0.30 and 0.82 for predicting no change", "least_change_taken_as_resolved": "0.45 eV"}}}, "warnings": ["Nothing tests how far the two crystals would react in time, or whether this interface could be grown. Other faces, endings or oxygen contents can give very different values."], "substrate": {"formula": "Ni2Si", "space_group": "Pnma", "lattice_lengths_A": [4.913, 3.698, 6.996], "face": "(101)", "cells_in_the_ending": 1, "outer_planes_before_relaxing": "NiSi, Ni₂ at 0.5 Å, NiSi at 1.0 Å, NiSi at 2.1 Å", "on_the_relaxed_bare_face": "each element's outermost atom lies at a depth of 0.0 Å for Ni and 0.2 Å for Si", "bare_work_function_eV": 4.97}, "film": {"formula": "Ta", "space_group": "Im-3m", "lattice_lengths_A": [3.294, 3.294, 3.294], "face": "(110)", "cells_in_the_ending": 1, "outer_planes_before_relaxing": "Ta, Ta at 2.3 Å", "note": "The lattice lengths are the unstrained crystal's, and the bare levels the strained film's.", "bare_work_function_eV": 4.91}, "fit": "8 cells of Ta(110) on 2 of Ni₂Si(101), with [3-31] along [010], in 63.2 Å² and 112 atoms; the film is strained by +4.3% and −1.2% in the plane and −1.5% along its normal", "values": {"work_of_separation_J_per_m2": 4.94, "shortest_distance_across_A": 2.38, "contact_potential_eV": -0.06}, "standard_errors": {"work_of_separation_J_per_m2": 0.04, "contact_potential_eV": 0.02, "shortest_distance_across_A": 0.04}, "definitions": {"work_of_separation_J_per_m2": "The energy to part the interface into two relaxed slabs, with the film still strained.", "shortest_distance_across_A": "The shortest distance between an atom of the substrate and one of the film.", "contact_potential_eV": "The film's work function less the substrate's, on the bare faces that join.", "standard_errors": "Rough allowances for tied endings, a field in a slab, charge in r²SCAN's bands or a semimetal's gap on the k-mesh. They aren't statistical, and leave out the method's own error."}, "search": ["the learned potential PET-MAD, with D3's dispersion, relaxed 30 placings of 3 pairs of endings, and has a work of separation of 5.17 J/m² for this one", "Ni₂Si ends, before relaxing and in one cell of its face, in NiSi, Ni₂ at 0.5 Å, NiSi at 1.0 Å, NiSi at 2.1 Å"], "other_endings": ["in the same DFT with Ni₂Si ending in NiSi, Ni₂Si at 0.7 Å, Ni at 1.2 Å, NiSi at 2.2 Å, which ranks 0.06 J/m² behind: contact potential −0.10 eV and work of separation 4.87 J/m², with a bare work function of 5.01 eV for Ni₂Si and Ta–Ni nearest across (its joined cell's furthest atom, of Ni, moved 0.66 Å)", "in the same DFT with Ni₂Si ending in Ni₂Si, NiSi at 0.8 Å, NiSi at 1.8 Å, Ni₂Si at 2.4 Å, which ranks 0.37 J/m² behind: contact potential +0.14 eV and work of separation 4.76 J/m², with a bare work function of 4.77 eV for Ni₂Si and Ta–Ni nearest across (its joined cell's furthest atom, of Ni, moved 0.66 Å)", "another pair of endings ties with the first, in this ranking or in the potential's alone, so its values could have come first"], "bonding": "shortest distance across 2.38 Å (Ta–Ni, the film's atom first); contacts within 1.17 times their covalent radii and 0.7 Å of both atoms' shortest: Ta–Ni 34.8 per nm² at 2.38–3.25 Å, Ta–Si 14.2 per nm² at 2.53–3.22 Å", "structure": {"cell_A": [[7.396, 0.0, 0.0], [0.0, 8.549, 0.0], [0.0, 0.0, 35.84]], "symbols": "Ni Si Ni Ni Ni Si Si Ni Ni Ni Si Ni Ni Si Ni Ni Ni Si Si Ni Ni Ni Si Ni Ni Si Ni Ni Ni Si Si Ni Ni Ni Si Ni Ni Si Ni Ni Ni Si Si Ni Ni Ni Si Ni Ni Si Ni Ni Ni Si Si Ni Ni Ni Si Ni Ni Si Ni Ni Ni Si Si Ni Ni Ni Si Ni Ta Ta Ta Ta Ta Ta Ta Ta Ta Ta Ta Ta Ta Ta Ta Ta Ta Ta Ta Ta Ta Ta Ta Ta Ta Ta Ta Ta Ta Ta Ta Ta Ta Ta Ta Ta Ta Ta Ta Ta", "substrate_atoms": 72, "positions_from_the_learned_potential_A": [[0.93, 1.71, 7.12], [2.77, 5.54, 7.34], [0.92, 6.78, 7.5], [2.78, 0.12, 7.44], [0.93, 4.25, 7.75], [2.78, 2.72, 7.83], [0.93, 0.13, 8.77], [2.77, 6.99, 9.23], [0.93, 2.46, 9.48], [2.77, 4.33, 9.53], [0.93, 5.68, 9.67], [2.77, 0.79, 10.02], [0.92, 7.66, 10.88], [2.77, 2.74, 11.18], [0.92, 4.09, 11.37], [2.77, 6.0, 11.45], [0.92, 1.49, 11.79], [2.77, 8.34, 12.05], [0.93, 5.9, 12.81], [2.77, 4.18, 13.08], [0.93, 8.18, 13.45], [2.77, 1.58, 13.5], [0.92, 2.95, 13.67], [2.78, 6.5, 14.04], [0.9, 4.9, 14.9], [2.78, 8.49, 15.13], [0.92, 1.32, 15.33], [2.75, 3.26, 15.32], [0.93, 7.22, 15.76], [2.75, 5.54, 16.16], [0.9, 3.14, 16.78], [2.8, 1.43, 16.93], [0.95, 5.49, 17.58], [2.85, 7.49, 17.47], [0.97, 0.14, 17.52], [2.77, 3.72, 17.78], [4.62, 1.71, 7.12], [6.47, 5.54, 7.34], [4.62, 6.78, 7.5], [6.47, 0.12, 7.44], [4.62, 4.25, 7.75], [6.47, 2.72, 7.83], [4.62, 0.13, 8.77], [6.47, 6.99, 9.23], [4.62, 2.46, 9.48], [6.47, 4.33, 9.53], [4.62, 5.68, 9.67], [6.47, 0.79, 10.02], [4.62, 7.66, 10.88], [6.47, 2.74, 11.18], [4.62, 4.09, 11.37], [6.47, 6.0, 11.45], [4.62, 1.49, 11.79], [6.47, 8.34, 12.05], [4.62, 5.89, 12.81], [6.47, 4.19, 13.08], [4.61, 8.18, 13.44], [6.47, 1.56, 13.5], [4.63, 2.95, 13.68], [6.47, 6.55, 14.01], [4.63, 4.92, 14.93], [6.51, 8.52, 15.24], [4.67, 1.29, 15.3], [6.46, 3.25, 15.33], [4.66, 7.29, 15.76], [6.46, 5.65, 16.14], [4.61, 3.08, 16.71], [6.6, 1.58, 17.2], [4.52, 5.61, 17.61], [6.43, 7.42, 17.62], [4.7, 0.44, 17.6], [6.36, 4.0, 17.69], [1.41, 6.82, 28.72], [1.87, 8.42, 26.55], [1.41, 6.82, 24.22], [1.87, 8.44, 21.9], [1.37, 6.9, 19.65], [4.18, 7.88, 28.72], [4.64, 0.94, 26.55], [4.18, 7.89, 24.22], [4.65, 0.97, 21.87], [4.2, 7.73, 19.74], [6.96, 0.4, 28.72], [0.02, 2.01, 26.55], [6.96, 0.41, 24.22], [0.02, 2.01, 21.89], [6.86, 0.45, 19.67], [2.34, 1.47, 28.72], [2.8, 3.08, 26.55], [2.33, 1.48, 24.22], [2.77, 3.05, 21.89], [2.35, 1.38, 19.49], [5.11, 2.54, 28.72], [5.57, 4.15, 26.55], [5.11, 2.55, 24.22], [5.56, 4.11, 21.89], [5.06, 2.57, 19.48], [0.49, 3.61, 28.72], [0.95, 5.22, 26.55], [0.48, 3.61, 24.22], [0.94, 5.21, 21.91], [0.57, 3.59, 19.59], [3.26, 4.68, 28.72], [3.72, 6.28, 26.55], [3.26, 4.68, 24.22], [3.73, 6.29, 22.0], [3.32, 4.81, 19.8], [6.03, 5.75, 28.72], [6.49, 7.35, 26.55], [6.03, 5.75, 24.22], [6.5, 7.36, 21.93], [6.16, 5.71, 19.67]], "relaxed_positions_A": [[0.93, 1.71, 7.12], [2.77, 5.54, 7.34], [0.92, 6.78, 7.5], [2.78, 0.12, 7.44], [0.93, 4.25, 7.75], [2.78, 2.72, 7.83], [0.93, 0.13, 8.77], [2.77, 6.99, 9.23], [0.93, 2.46, 9.48], [2.77, 4.33, 9.53], [0.93, 5.68, 9.67], [2.77, 0.79, 10.02], [0.92, 7.66, 10.88], [2.77, 2.74, 11.18], [0.92, 4.09, 11.37], [2.77, 6.0, 11.45], [0.92, 1.49, 11.79], [2.77, 8.34, 12.05], [0.93, 5.84, 12.85], [2.77, 4.13, 13.08], [0.94, 8.15, 13.46], [2.77, 1.55, 13.52], [0.92, 2.9, 13.75], [2.77, 6.48, 14.08], [0.91, 4.88, 14.96], [2.78, 8.48, 15.16], [0.91, 1.28, 15.41], [2.77, 3.24, 15.38], [0.91, 7.24, 15.82], [2.75, 5.54, 16.2], [0.91, 3.1, 16.85], [2.79, 1.39, 17.01], [0.95, 5.48, 17.65], [2.85, 7.47, 17.53], [0.94, 0.09, 17.66], [2.78, 3.74, 17.83], [4.62, 1.71, 7.12], [6.47, 5.54, 7.34], [4.62, 6.78, 7.5], [6.47, 0.12, 7.44], [4.62, 4.25, 7.75], [6.47, 2.72, 7.83], [4.62, 0.13, 8.77], [6.47, 6.99, 9.23], [4.62, 2.46, 9.48], [6.47, 4.33, 9.53], [4.62, 5.68, 9.67], [6.47, 0.79, 10.02], [4.62, 7.66, 10.88], [6.47, 2.74, 11.18], [4.62, 4.09, 11.37], [6.47, 6.0, 11.45], [4.62, 1.49, 11.79], [6.47, 8.34, 12.05], [4.62, 5.83, 12.86], [6.47, 4.13, 13.09], [4.62, 8.14, 13.44], [6.48, 1.54, 13.53], [4.63, 2.92, 13.75], [6.47, 6.51, 14.05], [4.61, 4.9, 14.98], [6.49, 8.51, 15.21], [4.66, 1.26, 15.37], [6.46, 3.24, 15.39], [4.67, 7.28, 15.82], [6.46, 5.63, 16.17], [4.62, 3.02, 16.82], [6.6, 1.55, 17.27], [4.52, 5.6, 17.68], [6.4, 7.35, 17.72], [4.71, 0.39, 17.67], [6.38, 4.0, 17.75], [1.39, 6.79, 28.81], [1.85, 8.4, 26.64], [1.38, 6.8, 24.31], [1.84, 8.42, 22.01], [1.35, 6.86, 19.75], [4.16, 7.86, 28.81], [4.62, 0.92, 26.64], [4.16, 7.86, 24.31], [4.63, 0.94, 21.99], [4.19, 7.71, 19.82], [6.93, 0.38, 28.81], [-0.0, 1.99, 26.64], [6.93, 0.38, 24.31], [0.0, 1.99, 22.03], [6.85, 0.44, 19.78], [2.31, 1.45, 28.81], [2.77, 3.05, 26.64], [2.31, 1.45, 24.31], [2.75, 3.02, 22.0], [2.33, 1.38, 19.61], [5.08, 2.52, 28.81], [5.54, 4.12, 26.64], [5.08, 2.52, 24.31], [5.55, 4.07, 22.0], [5.03, 2.56, 19.58], [0.46, 3.59, 28.81], [0.92, 5.19, 26.64], [0.46, 3.59, 24.31], [0.93, 5.19, 22.02], [0.55, 3.57, 19.7], [3.23, 4.65, 28.81], [3.69, 6.26, 26.64], [3.23, 4.66, 24.31], [3.72, 6.27, 22.1], [3.29, 4.77, 19.91], [6.01, 5.72, 28.81], [6.47, 7.33, 26.64], [6.01, 5.73, 24.31], [6.49, 7.34, 22.05], [6.13, 5.67, 19.78]], "largest_force_eV_per_A": 0.024}, "run_times": ["structure search with the learned potential PET-MAD and D3 (112 atoms): 145 s on 16 vCPUs (Intel Xeon).", "r²SCAN+rVV10 relaxation of a slab in our DFT code, 7 runs (40 to 112 atoms): 43 to 331 s each on 16 vCPUs (AMD EPYC, Intel Xeon).", "r²SCAN+rVV10 single point of a slab in our DFT code, 7 runs (40 to 112 atoms): 39 to 378 s each on 16 vCPUs (AMD EPYC, Intel Xeon)."]}